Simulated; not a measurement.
{"formula": "RbNiRuCl6", "space_group": "P312", "property": "refractive index and optical absorption", "method": {"name": "r²SCAN+U+rVV10 by independent particles, moved to HSE06's gap, without excitons, local fields, phonons or spin–orbit coupling", "program": "dft", "known_error": "We have no test on magnets, and in our tests on 54 other crystals with direct gaps over 1.2 eV, it missed the refractive index measured below the gap by 3% on average."}, "notes": ["The onsets share the error of HSE06's gap. In our tests on 44 magnetic insulators of 3d metals, HSE06 missed the measured gap, mostly an edge of absorption, by 0.7 eV on average, and was usually too wide.", "The remaining notes are on the crystal's structure and ground state.", "r²SCAN+U+rVV10 can choose the wrong magnetic order, or give one to a crystal that really has none."], "caution": "Some of these results are doubtful; see the notes after them.", "values": {"refractive_index_at_long_wavelengths": 1.84, "electronic_permittivity": 3.39, "refractive_index_at_589_nm": 1.94, "refractive_index_at_589_nm_by_polarisation": {"across c": 1.98, "along c": 1.85}, "birefringence_at_long_wavelengths": 0.091, "birefringence_at_589_nm": 0.163, "abbe_number": null, "onset_of_direct_absorption_at_1_per_μm_eV": 2.22, "onset_above_band_gap_eV": 0.1, "onset_of_direct_absorption_at_10_per_μm_eV": 3.78, "direct_absorption_at_589_nm_per_μm": 0, "efficiency_of_an_ideal_solar_cell_0.5_μm_thick_by_direct_absorption_percent": 10.1}, "structure": {"cell": {"a": 6.157, "c": 7.351}, "sites": [["Rb", "1a", 0, 0, 0], ["Ni", "1d", "1/3", "2/3", 0.5], ["Ru", "1f", "2/3", "1/3", 0.5], ["Cl", "6l", 0.3663, 0.0049, 0.3162]], "relaxed_in": "r²SCAN+U+rVV10 (U = 2.4 eV on Ni)", "starting_structure": "a calculated one from the Alexandria database"}, "ground_state": {"method": "r²SCAN+U+rVV10", "program": "dft", "energy_above_hull_meV_per_atom": 50, "magnetic_order": "antiferromagnetic"}, "notes_on_the_results": {"notes": ["Every transition is moved up by 1.47 eV, which makes the least direct gap 2.12 eV, as in HSE06. That is also its band gap.", "The transition across r²SCAN+U+rVV10's least direct gap is forbidden or nearly so: its Kane energy 2|p|²/m is under 0.01 eV. No transition at that point up to 3.0 eV higher has a mean Kane energy of 1 eV.", "Some polarisation reaches 1 per μm at 2.21 eV, but from 2.76 to 3.26 eV none does, and only at 3.65 eV do they all. By axis, it is first reached at 2.21 eV across c and 3.62 eV along c. In between, the strongest absorption falls back to 0.00 per μm, at 2.91 eV.", "Up to 9 eV, the mean ε₂, smoothed by 0.1 eV, has 6 peaks, of which the lowest in energy and the most prominent are 0.58 at 2.6 eV, 1.0 at 4.2 eV, 4.4 at 6.7 eV and 2.2 at 8.4 eV.", "The mean index rises by 0.0814 from 656 to 486 nm, for an Abbe number of 11.5, which doesn't count, since the crystal absorbs at or near those wavelengths.", "Sunlight (AM1.5G) offers 12.1 mA/cm² above the band gap of 2.12 eV, of which a film 500 nm thick on a mirror, with no reflection at its front, absorbs 6.1. With only the radiative loss of a perfect absorber with that gap, a film's efficiency would be 10.1%. That is as uncertain as the absorption near the edge.", "The shift exceeds the gap that it corrects, so the strength of the absorption near the edge is uncertain. Where that absorption is strong, the index is uncertain too, even at long wavelengths. In a magnet one shift for all transitions is crude, and those within an ion's own shell, which colour many such crystals, are missing. Its magnetic order, with its orbitals, has less symmetry than the given structure, and so adds to any difference between polarisations. Domains, or warmth, would average that part out.", "The order of its spins splits polarisations that the given structure makes alike, so the spread of the onsets is unsure, and the birefringence may owe something to that order.", "A weaker band lies below the main absorption, and the onset at 1 per μm may be either's.", "The remaining notes are on the crystal's structure and ground state.", "In its magnetic order, a distortion strains the crystal by up to 0.6% and shifts atoms by up to 0.02 Å, which is averaged out in the structure that is given.", "The crystal has moments on Ru, which has no U, and in our tests on such compounds the gap in r²SCAN+U+rVV10 was typically a third of HSE06's.", "The ground state leaves out spin–orbit coupling, which is strong on Ru, and can change or remove the moments, and with them the order and any gap."]}, "run_times": {"this_property": ["HSE06 single point with band energies (18 atoms, 24 k-points, bands at 3 k-points, spin-polarised): 2.1 min on 32 vCPUs (Intel Xeon).", "r²SCAN+U+rVV10 single point with independent-particle optics (18 atoms, 80 k-points, 20-point k-mesh for the optics, 192 bands, k·p interpolation between the k-points, spin-polarised): 2.6 min on 16 vCPUs (Intel Xeon).", "r²SCAN+U+rVV10 single point with independent-particle optics (18 atoms, 80 k-points, 1 k-point for the optics, 48 empty bands, spin-polarised): 2.2 min on 16 vCPUs (Intel Xeon).", "Together these used 2.4 vCPU-hours."]}}